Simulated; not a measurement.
{"material": "amorphous Hf₂Si₂O₅N₂", "defect": "Br in place of O", "method": "These results are calculated by density functional theory, in the hybrid HSE06 unless a key names another functional. The film is modelled by 6 periodic cells, with no surface, which were chosen from 12 for a low energy, a wide gap and few dangling bonds. First the learned potential PET-MAD-S 1.6 quenched them from the melt at about 70 K/ps, with springs to keep hot anions from pairing. r²SCAN then aged each by keeping whichever of over 100 local disturbances lowered it, and r²SCAN+rVV10 relaxed it to zero stress. Plain r²SCAN then relaxed its atoms once more. Each site is a random O atom of a cell. The film only relaxes about the defect, and isn't melted or annealed with it, so an impurity that was there during growth may be bonded otherwise. Our plane-wave PAW DFT code relaxed each charge at fixed volume and spin, first in r²SCAN (500 eV) from distorted starts and from the neighbouring charges' structures, and then in HSE06 (450 eV) from the best of those, at Γ. Spin–orbit coupling and zero-point motion are left out. Charged cells have Kumagai and Oba's correction, and vertical levels that of Gake et al., both in our own code, with the film's dielectric constants from perturbation theory in r²SCAN, at Γ in one to three of its cells. A carrier that is trapped away from the defect gets a point charge of its own, even in a neutral cell. With a distant carrier the correction is rough, and can be off by more than the error stated below.", "known_error": "In our tests, mostly on vacancies, H and main-group guests in oxides and nitrides, a site's thermodynamic level in HSE06 moved by 0.05 eV in VASP at the same structures (root mean square), by 0.2 in a cell four times as large, and by 0.2 with 60% more starts, which moved a mean of six sites by 0.1. Most hardly moved, and a few by 1 eV or more. Those starts moved HSE06's vertical levels by 0.4 eV, and formation energies in both HSE06 and r²SCAN by 0.2, apart from two sites in Si₃N₄. Where we compared them, HSE06's gaps of such cells lay from about 1.5 eV under measured ones (SiO₂ and AlN) to about 1 over (Nb₂O₅), so whether a level near an edge is in a real film's gap isn't settled.", "check_against_measurements": "We found no measured level of an identified defect in an amorphous nitride. In HSE06, eleven vertical levels in amorphous oxides were 0.9 eV from measured absorption, photoemission and detrapping energies (root mean square), which misses our bar of 0.6, though an absorption also has the attraction that these leave out. The error in a change was 1.2 eV, against 2.1 for predicting none. HSE06's thermodynamic levels in two silicate glasses failed against redox potentials in melts: under 80% of pairs were in order, and changes were worse than predicting none. A melt compensates each charge and these cells don't, and the errors follow the defect's charge, by about 1 eV for each unit.", "definitions": "A level is the Fermi level at which two relaxed charges are equal in energy, whatever barrier lies between them. A vertical level keeps the atoms of its first charge, and has no attraction between electron and hole. Each method's edges are its own highest filled and lowest empty levels of the same cell with nothing added. They can be tail states, and they and the film's own traps can lie on the miscoordinated atoms that a fast quench leaves. U is the level at which a charge gains an electron less that at which it loses one. It is given only at sites where every carrier is on or beside the defect, so its mean needn't be the difference of the mean levels. A carrier counts as spread if under about half of it lies in a sphere of 15 atoms' volume. So small a cell can't hold a shallow, hydrogen-like state. A state with no unpaired electron is spin-restricted. Each method has its own state of each charge, which is the lowest that it found, except that one with a spread carrier has to be 0.7 eV lower to count, and one with a carrier trapped elsewhere 0.5 eV. Charges that weren't tried can be lower, as the film itself can trap further carriers. A bond is any contact within 0.45 Å of the covalent radii's sum that no third atom bridges at over 80°. But two cations, or two anions, that have two N or O neighbours in common count as bonded only if they share a filled orbital near the gap. Formation energies have the Fermi level at the method's own valence edge, and exchange atoms with solid Br₂ and O₂ molecules. They leave out what the glass itself gained, where undoing the defect shows a gain. An atom's spin or share is that in its Voronoi cell. Where a state lists contacts between the film's cations, two that have an N or O neighbour in common appear only if they share a filled orbital near the gap. A real bond can be missing from that list.", "charges_tried": ["+1", "0", "−1"], "site": "1 of 6", "place_angstrom": [0.21, 10.65, 8.16], "bonds_of_the_O_that_was_there_in_r2scan": "Si at 1.63, Hf at 2.17, Hf at 2.18 Å", "the_host_cells_atoms_by_number_of_bonds_in_r2scan": {"Hf": {"5": 2, "6": 12, "7": 4, "8": 2}, "N": {"3": 13, "4": 7}, "O": {"2": 14, "3": 32, "4": 4}, "Si": {"4": 19, "5": 1}}, "structure_before_relaxing_made_from_the_r2scan_host": {"lattice_angstrom": [[10.863, -0.011, -0.057], [-0.015, 11.334, -0.1], [-0.055, -0.101, 10.907]], "positions_angstrom": {"Hf1": [5.56, 5.99, 1.09], "Hf2": [10.49, 3.2, 0.88], "Hf3": [9.52, 10.22, 4.13], "Hf4": [1.74, 9.05, 3.22], "Hf5": [0.62, 1.36, 3.34], "Hf6": [0.44, 8.53, 8.6], "Hf7": [5.23, 2.88, 7.37], "Hf8": [8.93, 10.75, 7.78], "Hf9": [5.59, 2.89, 0.11], "Hf10": [8.07, 7.49, 9.51], "Hf11": [2.62, 6.98, -0.05], "Hf12": [9.38, 11.02, 0.49], "Hf13": [0.85, 6.94, 5.87], "Hf14": [4.26, 0.03, 8.98], "Hf15": [10.67, 5.39, 9.51], "Hf16": [6.47, 11.1, 5.69], "Hf17": [3.27, 2.99, 2.27], "Hf18": [4.59, 8.29, 8.82], "Hf19": [2.56, 3.46, 9.36], "Hf20": [7.2, 9.18, 2.26], "N21": [7.0, 2.75, 9.11], "N22": [5.1, 4.14, 2.03], "N23": [2.23, 5.58, 9.17], "N24": [4.67, 9.85, 10.13], "N25": [9.68, 6.85, 2.06], "N26": [2.04, 5.26, 6.29], "N27": [10.22, 7.36, 10.27], "N28": [6.91, 11.38, 7.78], "N29": [9.02, 3.53, 5.25], "N30": [5.99, 0.71, 10.44], "N31": [1.25, 2.93, 7.61], "N32": [9.37, 4.76, 0.18], "N33": [6.93, 4.03, 6.92], "N34": [4.03, 9.88, 7.51], "N35": [10.29, 5.86, 4.64], "N36": [5.71, 10.43, 1.79], "N37": [9.92, 0.91, 4.51], "N38": [3.99, 7.01, 7.16], "N39": [10.77, 8.49, 4.27], "N40": [1.44, 8.73, 6.78], "O41": [5.97, 8.06, 5.44], "O42": [4.52, 6.98, 10.51], "O43": [7.49, 5.12, 2.25], "O44": [2.63, 1.54, 3.88], "O45": [8.59, 0.45, 9.8], "O46": [7.48, 9.78, 0.13], "O47": [3.98, 4.35, 7.9], "O48": [4.36, 6.35, 4.48], "O49": [6.58, 3.48, 4.19], "O50": [6.21, 7.43, 2.85], "O51": [7.31, 10.29, 3.91], "O52": [8.21, 5.63, 8.79], "O53": [10.8, 1.52, 9.41], "O54": [7.52, 6.92, 0.5], "O55": [7.28, 5.79, 4.95], "O56": [7.12, 2.6, 1.53], "O57": [4.32, 2.18, 9.01], "O58": [5.87, 4.69, 10.51], "O59": [2.36, 0.46, 9.53], "O60": [0.76, 3.68, 10.27], "O61": [2.21, 8.35, 9.6], "O62": [2.5, 11.21, 5.72], "O63": [3.27, 2.7, 5.91], "O64": [0.99, 5.91, 0.66], "O65": [4.84, 1.06, 6.47], "O66": [6.5, 8.06, 8.6], "O67": [8.31, 7.91, 4.08], "O68": [3.19, 10.23, 2.58], "O69": [10.83, 6.69, 7.71], "O70": [9.93, 1.3, 1.49], "O71": [3.46, 3.32, 0.24], "O72": [1.38, 2.49, 1.76], "O73": [9.12, 9.87, 2.11], "O74": [4.37, 1.33, 1.89], "O75": [9.16, 8.94, 8.51], "O76": [7.44, 1.4, 5.53], "O77": [3.6, 6.52, 1.88], "O78": [3.47, 8.83, 5.09], "O79": [0.75, 3.29, 4.92], "O80": [4.76, 11.59, 4.2], "O81": [8.56, 10.22, 5.97], "O82": [10.22, 3.71, 2.81], "O83": [2.68, 4.52, 3.42], "O84": [9.56, 3.7, 8.35], "O85": [0.22, 10.55, 10.66], "O86": [1.2, 8.28, 1.44], "O87": [1.98, 7.05, 3.89], "O88": [0.59, 10.74, 3.11], "O89": [9.6, 1.49, 7.09], "Si90": [9.81, 7.2, 3.74], "Si91": [3.15, 6.04, 3.4], "Si92": [1.84, 3.57, 6.14], "Si93": [4.4, 7.53, 5.61], "Si94": [0.8, 0.15, 9.53], "Si95": [2.78, 9.71, 6.39], "Si96": [9.0, 1.84, 5.51], "Si97": [4.45, 11.24, 2.57], "Si98": [10.89, 7.21, 0.93], "Si99": [6.84, 7.2, 4.36], "Si100": [6.62, 3.7, 2.58], "Si101": [10.59, 2.44, 8.05], "Si102": [8.58, 5.79, 1.21], "Si103": [3.05, 5.69, 7.61], "Si104": [5.96, 10.59, 0.13], "Si105": [7.14, 1.05, 9.25], "Si106": [7.87, 4.06, 8.36], "Si107": [10.3, 4.21, 4.35], "Si108": [3.53, 1.07, 5.26], "Si109": [7.45, 4.24, 5.35], "Br110": [0.21, 10.65, 8.16]}}, "gap_in_hse06_ev": 4.63, "gap_in_r2scan_ev": 3.72, "levels": [{"charges": "+1/0", "above_valence_edge_in_hse06_ev": 3.09, "below_conduction_edge_in_hse06_ev": 1.55, "above_valence_edge_in_r2scan_ev": 2.44, "notes_on_hse06": ["Here a carrier lies mainly on the film's atoms beyond the defect's first neighbours at charge 0, in a trap that the film has anyway or that the defect made."]}, {"charges": "0/−1", "above_valence_edge_in_hse06_ev": 2.23, "below_conduction_edge_in_hse06_ev": 2.41, "above_valence_edge_in_r2scan_ev": 1.75, "notes_on_hse06": ["Here a carrier lies mainly on the film's atoms beyond the defect's first neighbours at charge 0 and −1, in a trap that the film has anyway or that the defect made."]}, {"charges": "+1/−1", "above_valence_edge_in_hse06_ev": 2.66, "below_conduction_edge_in_hse06_ev": 1.98, "above_valence_edge_in_r2scan_ev": 2.09, "notes_on_hse06": ["Here a carrier lies mainly on the film's atoms beyond the defect's first neighbours at charge −1, in a trap that the film has anyway or that the defect made."]}], "states_in_hse06": [{"charge": "+1", "unpaired_electrons": 0, "lowest_of_the_charges_tried_at_fermi_levels": "below 2.66 eV", "formation_energy_in_r2scan_ev": 3.45, "correction_included_in_hse06_ev": 0.3, "bonds_of_the_added_Br": "Si at 2.22, Hf at 2.80 Å", "other_minima": [{"uncorrected_energy_over_this_in_hse06_ev": 0.3, "unpaired_electrons": 0}], "unpaired_electrons_tried_in_either_method": [0], "starts": {"HSE06": 3, "r²SCAN": 9}, "largest_force_ev_per_angstrom": 0.026, "relaxed_positions_of_atoms_that_moved_over_0.15_angstrom": {"Hf7": [5.46, 2.72, 7.42], "Hf8": [7.85, 10.05, 7.93], "Hf10": [8.16, 7.44, 9.64], "Hf11": [2.77, 6.87, -0.13], "Hf12": [9.39, 10.88, 0.32], "Hf15": [10.83, 5.37, 9.56], "Hf16": [6.33, 11.25, 5.47], "Hf19": [2.63, 3.33, 9.31], "N23": [2.38, 5.49, 9.15], "N28": [6.4, 11.62, 7.81], "N29": [8.93, 3.58, 5.13], "N30": [6.11, 0.74, 10.55], "N31": [1.13, 3.01, 7.66], "N38": [4.14, 6.92, 7.18], "N40": [1.56, 8.58, 6.79], "O42": [4.69, 7.01, 10.46], "O45": [8.49, 0.14, 9.51], "O47": [4.03, 4.16, 7.78], "O49": [6.44, 3.58, 4.26], "O52": [8.0, 5.71, 8.82], "O53": [10.6, 1.65, 9.47], "O59": [2.32, 0.8, 9.48], "O62": [2.52, 11.06, 5.55], "O63": [2.99, 2.56, 5.86], "O65": [4.71, 1.11, 6.32], "O66": [6.71, 8.44, 8.5], "O70": [9.81, 1.2, 1.27], "O72": [1.31, 2.37, 1.7], "O75": [9.3, 8.89, 8.61], "O76": [7.32, 1.53, 5.57], "O81": [8.17, 10.2, 6.05], "O82": [10.23, 3.57, 2.77], "O83": [2.58, 4.56, 3.29], "O84": [9.56, 3.92, 8.43], "O85": [0.24, 10.52, 10.31], "O86": [1.1, 8.4, 1.48], "O89": [9.39, 1.81, 7.11], "Si94": [0.79, 0.4, 9.48], "Si101": [10.45, 2.57, 8.06], "Si103": [3.18, 5.57, 7.57], "Br110": [0.24, 10.97, 7.36]}}, {"charge": "0", "unpaired_electrons": 1, "carriers": "some trapped elsewhere in the film", "formation_energy_in_r2scan_ev": 5.89, "bonds_of_the_added_Br": "Hf at 2.72, Hf at 2.81, Hf at 2.88 Å", "atoms_with_most_spin": [{"atom": "Si94", "spin": 0.53, "from_the_added_atom_angstrom": 3.3, "bonds": "O at 1.60, O at 1.62, O at 1.65 Å"}], "other_minima": [{"uncorrected_energy_over_this_in_hse06_ev": 0.33, "unpaired_electrons": 1}], "unpaired_electrons_tried_in_either_method": [1], "starts": {"HSE06": 4, "r²SCAN": 15}, "largest_force_ev_per_angstrom": 0.022, "relaxed_positions_of_atoms_that_moved_over_0.15_angstrom": {"Hf3": [9.59, 10.23, 3.98], "Hf5": [0.54, 1.32, 3.18], "Hf7": [5.44, 2.77, 7.48], "Hf8": [7.58, 10.02, 8.18], "Hf10": [8.19, 7.32, 9.7], "Hf12": [9.43, 10.77, 0.16], "Hf14": [4.39, 0.13, 8.98], "Hf15": [10.79, 5.29, 9.45], "Hf16": [6.22, 11.27, 5.62], "Hf19": [2.59, 3.31, 9.31], "N21": [7.09, 2.89, 9.21], "N27": [10.32, 7.2, 10.27], "N28": [6.38, 11.81, 7.9], "N29": [8.91, 3.53, 5.01], "N30": [6.04, 0.85, 10.61], "N37": [9.83, 0.91, 4.33], "O41": [5.94, 7.87, 5.43], "O44": [2.47, 1.45, 3.79], "O45": [8.45, 0.3, 9.62], "O46": [7.41, 9.9, 0.23], "O47": [3.99, 4.21, 7.8], "O49": [6.4, 3.5, 4.27], "O51": [7.47, 10.39, 3.93], "O53": [10.77, 1.27, 9.07], "O57": [4.45, 2.27, 9.15], "O59": [2.44, 0.83, 9.52], "O60": [0.71, 3.49, 10.18], "O63": [3.08, 2.73, 5.68], "O64": [1.06, 5.74, 0.67], "O65": [4.62, 1.17, 6.43], "O66": [6.64, 8.27, 8.76], "O70": [9.96, 1.14, 1.14], "O73": [9.16, 9.81, 1.97], "O75": [9.13, 9.1, 9.23], "O80": [4.62, 11.65, 4.18], "O81": [7.1, 9.74, 6.39], "O85": [0.37, 10.38, 10.25], "O89": [9.66, 1.73, 6.84], "Si94": [1.02, 0.12, 9.28], "Si98": [10.94, 7.01, 0.94], "Si104": [5.94, 10.74, 0.26], "Si105": [7.13, 1.22, 9.37], "Si108": [3.35, 1.12, 5.23], "Br110": [-0.96, 10.23, 6.83]}}, {"charge": "−1", "unpaired_electrons": 0, "carriers": "some trapped elsewhere in the film", "lowest_of_the_charges_tried_at_fermi_levels": "above 2.66 eV", "formation_energy_in_r2scan_ev": 7.64, "correction_included_in_hse06_ev": 0.04, "bonds_of_the_added_Br": "Hf at 2.69, Hf at 2.71, Hf at 2.94 Å", "shortest_new_or_shortened_unbridged_contacts_between_the_films_cations": ["Hf6–Si94 at 2.71 Å"], "trapped_pairs": [{"what": "a pair of electrons", "mainly_on": [{"atom": "Si94", "share": 0.41, "from_the_added_atom_angstrom": 3.4, "bonds": "O at 1.66, O at 1.68, O at 1.72, Hf at 2.71 Å"}, {"atom": "Hf6", "share": 0.13, "from_the_added_atom_angstrom": 2.9, "bonds": "O at 2.06, N at 2.12, O at 2.20, O at 2.37, N at 2.41, O at 2.44, Si at 2.71, Br at 2.94 Å"}]}], "other_minima": [{"uncorrected_energy_over_this_in_hse06_ev": 0.79, "unpaired_electrons": 0, "carriers": "on or beside the defect"}], "unpaired_electrons_tried_in_either_method": [0, 2], "starts": {"HSE06": 3, "r²SCAN": 19}, "largest_force_ev_per_angstrom": 0.025, "relaxed_positions_of_atoms_that_moved_over_0.15_angstrom": {"Hf3": [9.59, 10.24, 3.97], "Hf5": [0.53, 1.33, 3.16], "Hf6": [0.54, 8.67, 8.71], "Hf7": [5.46, 2.75, 7.51], "Hf8": [7.56, 10.02, 8.18], "Hf10": [8.23, 7.34, 9.69], "Hf11": [2.66, 6.82, -0.06], "Hf12": [9.45, 10.82, 0.18], "Hf15": [10.8, 5.31, 9.41], "Hf16": [6.2, 11.29, 5.62], "Hf19": [2.57, 3.24, 9.32], "N21": [7.09, 2.89, 9.23], "N27": [10.33, 7.22, 10.26], "N28": [6.36, 11.84, 7.91], "N29": [8.93, 3.52, 5.04], "N30": [6.04, 0.84, 10.63], "N37": [9.85, 0.92, 4.33], "N38": [4.1, 6.92, 7.27], "O41": [5.98, 7.79, 5.46], "O44": [2.46, 1.45, 3.77], "O45": [8.44, 0.29, 9.61], "O46": [7.41, 9.88, 0.23], "O47": [3.98, 4.17, 7.8], "O49": [6.42, 3.48, 4.27], "O51": [7.47, 10.38, 3.95], "O53": [10.79, 1.22, 9.1], "O57": [4.46, 2.27, 9.19], "O59": [2.42, 0.86, 9.53], "O60": [0.7, 3.49, 10.17], "O61": [2.35, 8.24, 9.6], "O63": [3.05, 2.73, 5.66], "O64": [1.05, 5.73, 0.67], "O65": [4.61, 1.2, 6.42], "O66": [6.65, 8.27, 8.78], "O70": [9.93, 1.19, 1.19], "O73": [9.15, 9.82, 1.97], "O75": [9.14, 9.12, 9.2], "O78": [3.59, 8.79, 5.22], "O80": [4.62, 11.69, 4.16], "O81": [6.95, 9.73, 6.43], "O83": [2.54, 4.55, 3.36], "O85": [0.36, 10.4, 10.43], "O86": [1.24, 8.13, 1.39], "O88": [0.54, 10.69, 2.97], "O89": [9.67, 1.69, 6.87], "Si94": [1.04, -0.02, 9.22], "Si98": [10.94, 7.01, 0.93], "Si104": [5.95, 10.72, 0.27], "Si105": [7.12, 1.22, 9.38], "Si108": [3.34, 1.13, 5.21], "Br110": [-1.08, 10.12, 6.73]}}]}